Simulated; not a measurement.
{"formula": "CsTlAg2Br4", "space_group": "I222", "property": "effective masses", "method": {"name": "r²SCAN+rVV10 without spin–orbit coupling or phonons, as the bare bands' conductivity masses, averaged over each edge's carriers at 300 K", "program": "The DFT code and BoltzTraP2 26.3.1", "known_error": "In our tests against HSE06 with spin–orbit coupling, r²SCAN's mean masses were 8% off for the electrons of 12 semiconductors and 13% off for the holes of nine, which were mostly too light."}, "notes": ["A carrier's mass is the harmonic mean over directions.", "The distance to the next band is the least at one k-point, among the states within 0.1 eV of the edge.", "Spin–orbit coupling on its heavy atoms can change the masses markedly.", "Coordinates of k are in the reciprocal axes of the conventional cell.", "The remaining notes are on the crystal's structure and ground state.", "r²SCAN+rVV10 puts Cu's and Ag's filled d levels too high, so such a compound's gap is typically 1 to 2 eV too narrow, and can close."], "structure": {"cell": {"a": 7.915, "b": 8.186, "c": 8.263}, "sites": [["Cs", "2a", 0, 0, 0], ["Tl", "2c", 0, 0, 0.5], ["Ag", "4j", 0, 0.5, 0.1818], ["Br", "8k", 0.2282, 0.291, 0.7805]], "relaxed_in": "r²SCAN+rVV10", "starting_structure": "a calculated one from the Alexandria database"}, "values": {"electron_mass_mₑ": 1.3, "electron_masses_by_direction_mₑ": {"along c": 1.2, "along b": 1.2, "along a": 1.5}, "electron_density_of_states_mass_mₑ": 1.4, "effective_density_of_conduction_states_at_300_K_per_cm3": 4.4e+19, "conduction_bottom_at": "Γ", "distance_to_the_next_conduction_band_eV": 1.42, "hole_mass_mₑ": 0.74, "hole_masses_by_direction_mₑ": {"along b": 0.52, "along a": 0.61, "along c": 2.0}, "hole_density_of_states_mass_mₑ": 0.85, "effective_density_of_valence_states_at_300_K_per_cm3": 2e+19, "valence_top_at": "zone-boundary point k = (0, 0, 1)", "distance_to_the_next_valence_band_eV": 0.49}, "ground_state": {"method": "r²SCAN+rVV10", "program": "dft", "energy_above_hull_meV_per_atom": 66, "magnetic_order": "none"}, "run_times": {"this_property": ["r²SCAN+rVV10 single point with band energies (8 atoms, 32 k-points, bands at 38 k-points): 26 s on 4 vCPUs (Intel Xeon).", "r²SCAN+rVV10 single point with band energies, 4 runs (8 atoms, 32 k-points): from 17 s (bands at 154 k-points) to 35 s (bands at 252 k-points) on 16 vCPUs (Intel Xeon), summing to 1.8 min.", "BoltzTraP2, band interpolation and Boltzmann transport (8 atoms, 2 bands, 404 irreducible k-points): 4 s on 4 vCPUs (AMD EPYC).", "Together these used 31 vCPU-minutes."]}}